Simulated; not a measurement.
{"formula": "Na3Ce3GeS8", "space_group": "R-3m", "property": "relaxed structure and formation energy", "method": {"name": "r²SCAN+rVV10", "program": "dft", "known_error": "On compounds with a large volume per atom in our tests, it missed measured formation enthalpies by 0.06 eV per atom and volumes by 1.7% on average. Its competing phases and elements may have used any of our builds. Put on one zero, their energies agreed within 0.13 meV per atom in nine of ten, but about one magnetic run in fifty ended in another state."}, "notes": ["A learned potential took the relaxation's first steps, and DFT finished it. No distortion of lower symmetry was looked for, except any that an order of spins or orbitals brings, so the crystal may be unstable against one.", "The hull is built from a list of measured and predicted phases of these elements, in the same method. Most of those were relaxed by a learned potential and then loosely by DFT, which in a few left the potential's cell as it was.", "The states at the Fermi level are averaged over about 0.1 eV.", "A label such as S1 counts that element's sites, in the structure's order.", "The formation energy is relative to bcc Na, fcc Ce, diamond Ge and orthorhombic S₈.", "Our list of phases has no other structure of this formula, so none was compared.", "r²SCAN leaves the 4f electron of trivalent Ce at the Fermi level, which can make an insulator a metal. A partly filled 4f shell has several states in r²SCAN, and a calculation can end in one that is up to 0.1 eV per atom above the lowest.", "r²SCAN+rVV10 can give a metal moments that are too large, or that the real one lacks, and can choose the wrong order.", "The moment on Ce is the spin alone, without the orbital moment, which opposes the spin and is usually larger."], "caution": "Some of these results are doubtful; see the notes after them.", "structure": {"cell": {"a": 8.084, "c": 19.324}, "sites": [["Na", "9d", 0.5, 0, 0.5], ["Ce", "9e", 0.5, 0, 0], ["Ge", "3a", 0, 0, 0], ["S", "6c", 0, 0, 0.2534], ["S", "18h", 0.1637, 0.8363, 0.0732]], "relaxed_in": "r²SCAN+rVV10", "before_relaxation": {"source": "a calculated one from the Alexandria database", "space_group": "R-3m", "cell": {"a": 8.134, "c": 19.704}, "sites": [["Na", "9d", 0.5, 0, 0.5], ["Ce", "9e", 0.5, 0, 0], ["Ge", "3a", 0, 0, 0], ["S", "6c", 0, 0, 0.2551], ["S", "18h", 0.1643, 0.8357, 0.0716]]}}, "values": {"formation_energy_eV_per_atom": -1.664, "energy_above_hull_meV_per_atom": 104, "cohesive_energy_eV_per_atom": 4.67, "band_gap_eV": 0.0, "states_at_fermi_level_per_eV_per_atom": 1.0, "unenhanced_sommerfeld_coefficient_mJ_per_K2_per_mol_of_atoms": 2.37, "density_g_per_cm3": 3.73, "volume_Å3_per_atom": 24.3, "magnetic_order": "ferromagnetic", "kind_of_order_is_decided_in_this_method": false, "net_moment_μB_per_formula_unit": 1.01, "dimensions_of_bonding": 3, "is_polar": false, "nearest_neighbours_Å": {"Ge–S": 2.69, "Ce–S": 2.75, "Na–S": 2.87}, "neighbours": {"Na": "6 S (2 at 2.87 and 4 at 2.93 Å) [NaS₆ octahedron, angles 85 to 95°]", "Ce": "6 S (4 at 2.75 and 2 at 2.80 Å) [CeS₆ octahedron, angles 83 to 97°]", "Ge": "6 S at 2.69 Å [GeS₆ octahedron, angles 85 to 95°]", "S1": "3 Ce at 2.80 Å and 3 Na at 2.87 Å", "S2": "1 Ge at 2.69 Å, 2 Ce at 2.75 Å and 2 Na at 2.93 Å"}, "shortest_distances_of_other_pairs_Å": {"Na–Ce": 3.98, "Na–Ge": 3.98}, "lowest_mixture_of_other_formulas": [{"formula": "Ce3S5", "space_group": "Pnma", "share_of_atoms": 0.356, "formation_energy_eV_per_atom": -2.321, "structure_is_by_analogy": true}, {"formula": "NaCeS2", "space_group": "R-3m", "share_of_atoms": 0.267, "formation_energy_eV_per_atom": -2.076, "structure_is_from": "the Materials Project"}, {"formula": "Na4Ge2S5", "space_group": "P-1", "share_of_atoms": 0.244, "formation_energy_eV_per_atom": -1.046, "structure_is_by_analogy": true}, {"formula": "Na2GeS3", "space_group": "P2_1/c", "share_of_atoms": 0.133, "formation_energy_eV_per_atom": -1.0, "structure_is_from": "the Materials Project"}], "energy_above_that_mixture_meV_per_atom": 104}, "notes_on_the_results": {"notes": ["Through its 6 S, Na shares edges with 4 Na, 4 Ce and 2 Ge, and corners with 6 Ce. Through its 6 S, Ce shares edges with 4 Na, 4 Ce and 2 Ge, and corners with 6 Na. Through its 6 S, Ge shares edges with 6 Na and 6 Ce.", "The magnetic order is undecided, since the lowest states are too close to rank with confidence.", "Any gap is under 0.05 eV. Its Fermi level lies less than 0.1 eV below a gap of about 0.3 eV, with 2 holes between them for every 15 atoms."]}, "run_times": {"relaxation_and_ground_state": ["The learned potential PET-MAD, first guess at the structure, which DFT may not use (15 atoms): 15 s on 4 vCPUs (Intel Xeon).", "r²SCAN+rVV10 single point, 2 runs (15 atoms): 6 s (108 k-points, light settings) and 13 s (3×3×3 k-mesh, spin-polarised) on 4 vCPUs (AMD EPYC).", "r²SCAN+rVV10 single point, 11 runs (spin-polarised): from 11 s (15 atoms, 108 k-points, light settings) to 2.4 min (30 atoms, 64 k-points, light settings) on 16 vCPUs (Intel Xeon), summing to 7.5 min.", "r²SCAN+rVV10 relaxation (15 atoms, 5×5×5 k-mesh, spin-polarised, 7 steps): 31 s on 16 vCPUs (Intel Xeon).", "r²SCAN+rVV10 single point with band energies, 2 runs (15 atoms, 400 k-points, spin-polarised): 32 s (bands at 38 k-points) and 41 s (bands at 94 k-points) on 16 vCPUs (Intel Xeon).", "Together these used 2.5 vCPU-hours."]}}